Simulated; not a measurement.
{"formula": "Hg2As3Br", "space_group": "C2/c", "property": "spin–orbit splittings at the band edges", "method": {"name": "r²SCAN with spin–orbit coupling", "program": "dft", "known_error": "In our tests on 11 semiconductors with no atom heavier than tellurium, r²SCAN's split-off energies were typically 5% under the measured ones (in Carrier and Wei, arXiv:cond-mat/0403409), while its gaps are usually too narrow, and its spin splittings have had only one test against measurement (Sakano et al., arXiv:1205.3005)."}, "notes": ["The bands, and so the gap, were made self-consistent with spin–orbit coupling, with no atom moved.", "The crystal has an inversion, which with time reversal keeps every level twofold, so no band's spins are split.", "Coordinates of k are in the reciprocal axes of the conventional cell.", "The remaining notes are on the crystal's structure and ground state.", "Without spin–orbit coupling, a narrow gap in r²SCAN+rVV10 of a compound of Sb, Te, Hg or Tl can be too wide as well as too narrow."], "caution": "The crystal's structure or ground state is in some doubt; see the notes after the results.", "structure": {"cell": {"a": 8.121, "b": 9.32, "c": 8.171, "beta": 99.25}, "sites": [["Hg", "8f", 0.2213, 0.1321, 0.1538], ["As", "4e", 0, 0.295, 0.25], ["As", "8f", 0.1292, 0.4387, 0.4855], ["Br", "4e", 0, 0.8653, 0.25]], "relaxed_in": "r²SCAN+rVV10", "starting_structure": "a calculated one from the Materials Project"}, "values": {"r²SCAN_gap_without_the_coupling_eV": 1.19, "r²SCAN_gap_with_the_coupling_eV": 1.18, "valence_top_at": "near k = (0.09, 0.99, 0.32)", "conduction_bottom_at": "near k = (0, 0.55, 0)", "valence_spin_splitting_meV": 0, "valence_spin_splitting_coefficient_α_eV_Å": 0, "conduction_spin_splitting_meV": 0, "conduction_spin_splitting_coefficient_α_eV_Å": 0}, "ground_state": {"method": "r²SCAN+rVV10", "program": "dft", "energy_above_hull_meV_per_atom": 0, "magnetic_order": "none"}, "notes_on_the_results": {"notes": ["Without the coupling, neither edge is a threefold level that lies clear of the other bands, so no split-off energy is given.", "The remaining notes are on the crystal's structure and ground state.", "Learned potentials relaxed some other structures of this formula and put them higher, and DFT didn't calculate them, so one may still be lower."]}, "run_times": {"this_property": ["r²SCAN single point, 2 runs (12 atoms): 11 s (32 k-points) and 27 s (147 k-points) on 4 vCPUs (AMD EPYC).", "r²SCAN single point with band energies, 3 runs (12 atoms, 32 k-points): from 8 s (bands at 55 k-points) to 11 s (bands at 72 k-points) on 16 vCPUs (AMD EPYC), summing to 28 s.", "r²SCAN+SOC single point with band energies (12 atoms, 32 k-points, with a search for the band edges over many further k-points): 19 s on 16 vCPUs (AMD EPYC).", "Together these used 15 vCPU-minutes."]}}